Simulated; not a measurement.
{"formula": "CrSiSe2F", "space_group": "P4/mmm", "property": "electric field gradients and quadrupole couplings", "method": {"name": "r²SCAN", "program": "dft", "known_error": "In our tests on 74 crystals, none a known magnet or with a U, 83 quadrupole couplings lay typically 10% from the measured ones, but small ones can be far off, and in four salts with nearly degenerate d orbitals Fe's Mössbauer splittings were mostly 1.6 to 3 times too large."}, "notes": ["The gradients are for atoms at rest. Vzz is the tensor's principal value of largest size. A coupling is the size of eQVzz/h, for the isotope's tabulated quadrupole moment Q (Stone, IAEA, INDC(NDS)-0833, 2021).", "The gradients are those of the magnetic state, whose order, uneven filling of the orbitals or slight distortion can give a site a gradient or an asymmetry that the structure's symmetry forbids. Where it makes a site's atoms differ, the largest is given. An NQR line leaves out the hyperfine field of that order, which would split it.", "The remaining notes are on the crystal's structure and ground state.", "Without a U, r²SCAN can turn an insulating sulfide or selenide with moments into a metal, as r²SCAN did GaV₄S₈ in our tests, though most such metals had no gap in HSE06 either.", "r²SCAN can give a metal moments that are too large, or that the real one lacks, and can choose the wrong order."], "caution": "Some of these results are doubtful; see the notes after them.", "values": {"sites": {"Cr": {"Vzz_1e21_V_per_m2": -0.32, "asymmetry": 0.0, "Vzz_axis": "along c", "isotope": "53Cr", "quadrupole_coupling_size_MHz": 1.17, "highest_NQR_line_MHz": 0.585}, "Si": {"Vzz_1e21_V_per_m2": 4.62, "asymmetry": 0.0}, "Se": {"Vzz_1e21_V_per_m2": 24.1, "asymmetry": 0.67}, "F": {"Vzz_1e21_V_per_m2": 16.4, "asymmetry": 0.0}}}, "structure": {"cell": {"a": 4.885, "c": 3.685}, "sites": [["Cr", "1a", 0, 0, 0], ["Si", "1d", 0.5, 0.5, 0.5], ["Se", "2e", 0, 0.5, 0.5], ["F", "1c", 0.5, 0.5, 0]], "relaxed_in": "r²SCAN", "starting_structure": "a calculated one from the Alexandria database"}, "ground_state": {"method": "r²SCAN", "program": "dft", "energy_above_hull_meV_per_atom": 692, "magnetic_order": "antiferromagnetic", "kind_of_order_is_decided_in_this_method": false}, "notes_on_the_results": {"notes": ["By Löwdin's projections, Cr's d orbitals hold 4.76 electrons, and dxy + dx²−y² − (dxz + dyz)/2 − dz² is −0.01, with z along the axis of Vzz. These counts move charge from anions to cations, so they compare only between sites with like neighbours, and to about 0.03 electron. A positive imbalance makes Vzz more positive, but uneven p orbitals, which aren't counted, often outweigh it.", "At Si, Se and F, a coarser mesh of k-points may change the gradient by up to a quarter, or by 0.04 × 10²¹ V/m² where it is small.", "The remaining notes are on the crystal's structure and ground state.", "The magnetic order is undecided, since the lowest states are too close to rank with confidence."]}, "run_times": {"this_property": ["r²SCAN single point with electric field gradients, 2 runs (10 atoms, spin-polarised): 34 s (11×11×11 k-mesh) and 51 s (2,304 k-points) on 16 vCPUs (AMD EPYC).", "r²SCAN single point (10 atoms, 8×8×8 k-mesh, spin-polarised): 23 s on 16 vCPUs (AMD EPYC).", "Together these used 29 vCPU-minutes."]}}